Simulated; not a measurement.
{"formula": "La8Ge3PTe4", "space_group": "R-3m", "property": "optical response and colour of a metal", "method": {"name": "r²SCAN+rVV10", "program": "dft", "known_error": "In our tests on 21 metals, its reflectance near 633 nm missed the measured one by 4 percentage points in the median, but by 19 to 28 in copper, TiN and AuAl₂, and in an earlier test by 38 in VN."}, "notes": ["The spectrum is that of independent particles, without local fields or spin–orbit coupling. The free electrons' damping isn't calculated, but taken as 0.1 eV. The transitions between bands are smeared by 0.1 eV, and their lifetimes, which would smooth peaks and dips, are left out.", "A reflectance is a flat surface's at normal incidence, and the colour is that of its mirror reflection in daylight. They and ε are means over polarisations. The film is free-standing and has that mean ε, and the sunlight is AM1.5G. The sphere is far smaller than the wavelength, and a value for a range is a mean over photon energy. The dip is the lowest clear local minimum from 390 to 750 nm, and its place is only rough.", "r²SCAN+rVV10 misplaces the f levels of La, so the transitions from or to them are unreliable.", "The lowest plasmon is taken as the first energy at which ε₁ rises through zero with an ε₂ under 2, or under 5 if that zero is sharp. The strongest peak of energy loss can lie far higher."], "values": {"unscreened_plasma_energy_of_free_electrons_eV": 2.34, "least_unscreened_plasma_energy_over_polarisations_eV": 2.25, "polarisation_of_plasmon_and_onset": "none, as they are those of the mean ε", "lowest_plasmon_eV": 0.59, "interband_onset_eV": null, "width_of_clear_window_above_plasmon_eV": 0.02, "reflectance_percent": {"450 nm": 34, "550 nm": 31, "633 nm": 29, "650 nm": 30}, "permittivity_at_633_nm": {"ε1": 6.6, "ε2": 6.6}, "dip_in_reflectance": {"wavelength_nm": 620, "reflectance_percent": 29}, "interband_ε2": {"0.5 eV": 0.5, "0.75 eV": 2.9, "1 eV": 7.6, "1.25 eV": 9.8, "1.5 eV": 9.5, "2 eV": 6.5, "3 eV": 9.3, "5 eV": 8.9}, "colour_CIELAB": {"L*": 63, "a*": -1, "b*": -4, "C*": 4}, "sunlight_absorbed_by_an_opaque_piece_percent": 66, "daylight_through_a_10_nm_film_percent": 48, "width_of_hyperbolic_range_eV": 0.0, "absorption_of_a_small_sphere_in_water_um2_per_um3": {"400 to 700 nm": 12, "700 to 1350 nm": 5.9}, "mean_interband_ε2_from_800_to_2500_nm": 6.5}, "structure": {"cell": {"a": 8.91, "c": 22.354}, "sites": [["La", "6c", 0, 0, 0.2419], ["La", "18h", 0.1662, 0.8338, 0.5741], ["Ge", "9d", 0.5, 0, 0.5], ["P", "3b", 0, 0, 0.5], ["Te", "3a", 0, 0, 0], ["Te", "9e", 0.5, 0, 0]], "relaxed_in": "r²SCAN+rVV10", "starting_structure": "a calculated one from the Alexandria database"}, "ground_state": {"method": "r²SCAN+rVV10", "program": "dft", "energy_above_hull_meV_per_atom": 0, "magnetic_order": "none"}, "notes_on_the_results": {"notes": ["The free electrons' plasma energy is 2.34 eV (2.4 across c and 2.2 along c). With the transitions between bands, the lowest plasmon lies at 0.59 eV, where the mean ε₁ rises through zero and ε₂, with the free electrons' part, is 3.4. With such a loss a zero counts only if its width is under a fifth of its energy, and this one's width is 0.10 eV, which depends on the assumed damping. By axis, the lowest plasmons are: 0.60 eV across c and 0.59 eV along c.", "Up to 8 eV, the mean ε₂ of the transitions between bands has local peaks of 10 at 1.4 eV, 9.3 at 3.0 eV and 10 at 4.3 eV. It is already over 1 at 0.3 eV, the lowest energy that is looked at, so no onset is given. But it falls under 1 higher up. Counting only energies below 5 eV, it stays there longest from 0.40 eV, and that stretch ends at 0.61 eV. It stays under 1 from the plasmon up to 0.61 eV, which is a clear window of 0.02 eV, less than the transitions are smeared by.", "At 633 nm, depending on the polarisation, it reflects 28% across c and 33% along c, a contrast of 5 points.", "Between 0.5 and 5 eV, a small sphere of it in water absorbs with its most prominent peak at 0.55 eV, where its cross-section for each volume is 15 μm² per μm³ and ε is −2.5 + 3.2i for the polarisation that absorbs most. By 5 eV that cross-section has risen further, to 45. The sphere's plasmon needs ε₁ near −3.5 and a small ε₂.", "From 5.21 eV to 5.82 eV, ε₁ is negative for one polarisation and positive for another, and that is the widest of several such stretches. But to count as hyperbolic it has to be larger in size than ε₂ in both, and no such range is 0.05 eV wide. Within that stretch it comes nearest at 5.40 eV, where ε is 1.1 + 7.9i across c and −0.83 + 8.4i along c."]}, "run_times": {"this_property": ["r²SCAN+rVV10 single point with independent-particle optics (16 atoms, 5×5×5 k-mesh, 335 bands, k·p interpolation between the k-points): 88 s on 16 vCPUs (AMD EPYC)."]}}